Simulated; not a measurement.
{"material": "MoB on SiGe(001)", "family": "metallic compounds on silicon and germanium", "design": {"semiconductor": "SiGe", "face": "(001)", "contact": "MoB"}, "name": "MoB on SiGe(001)", "semiconductor": "SiGe", "semiconductor_face": "(001)", "contact": "MoB", "contact_structure": "relaxed from COD 9008953", "contact_space_group": "I4_1/amd", "spin": "none, so any magnetic order is left out", "terminating_element": null, "segregated_element": null, "method": "Periodic cells of alternating semiconductor and contact, each with two interfaces and its own orientation of the contact, which takes the strain. The learned potential PET-MAD chose each cell's endings and arrangement. Our DFT code then relaxed all but the semiconductor's middle in r²SCAN (PAW, 480 eV). A barrier joins r²SCAN's Fermi level to the bulk's HSE06 band edges through the electrostatic potential in that middle, with spin–orbit coupling in the valence edge. It and the interface energy are means of the cell's two interfaces. The interface energy is against the bulk semiconductor and the strained contact, whose strain energy is the learned potential's, at the chemical potentials given, which are in the middle of any range that is left free, and against the pure element for any added atoms. That with no reservoir has each cell at the potentials that favour it least, of those that the two crystals allow. A relaxation has settled once its forces are under 0.12 eV/Å and the next step promises under 0.03 eV, or once they are under 0.35 eV/Å and two steps have gained under 0.03 eV.", "check_against_measurements": {"summary": "This method failed its comparison with measurements on such contacts. Against published barriers of 12 compound contacts on Si and Ge, half of them sputtered nitrides and most with one reading, it was 0.30 eV off (root mean square). The difference between two contacts was 0.36 eV off, which is worse than the 0.26 eV of predicting none, and had the right sign in only 7 of 18 pairs that differ by 0.2 eV or more. Three of the nitrides, including the worst miss, had an amorphous layer at the interface, which the calculation lacks, but it fails without them too. SiGe and interface energies are unchecked. So these values are this method's, and aren't known to be a real contact's.", "properties": {}}, "notes": ["with one cell, the barrier is that of the arrangement found, and another search could give a different one", "every interface is clean and at 0 K; the search lets the outer 3 to 4 Å of each crystal mix, which for a reactive metal can take up most or all of the contact, as that may be only 11 Å thick", "the search is short and can miss the lowest arrangement, and the barriers have no image lowering or band bending", "the k-mesh is shifted to leave out the zone's centre, so states at a band's very edge aren't sampled; a negative barrier means that the Fermi level lies in the band, and its size is rough", "VASP supplied the band edges' small steps from the k-mesh to the true extrema, and the spin–orbit shift", "SiGe is an ordered crystal, which stands for the alloy with equal parts"], "electron_barrier_eV": 0.66, "hole_barrier_eV": 0.37, "hse06_band_gap_eV": 1.03, "interface_energy_J_per_m2": 1.8, "interface_energy_with_no_reservoir_J_per_m2": 1.8, "values_are": "means over the cells", "cells_without_a_result": 0, "barrier_standard_error_eV": 0.14, "barrier_standard_error_is": "from the 0.14 eV by which such a contact's cells usually scatter", "chemical_potentials_against_the_elements_eV": {"Si": 0.01, "Ge": 0.01, "Mo": -0.53, "B": -0.53}, "cells": [{"contact_face": "(001)", "contact_strains_percent": [-0.5, -0.5], "area_angstrom2": 76.9, "formula": "B64Ge43Mo64Si45", "electron_barrier_eV": 0.66, "hole_barrier_eV": 0.37, "interface_energy_J_per_m2": 1.8, "rough_electron_barriers_at_the_semiconductors_upper_and_lower_faces_from_the_field_in_its_middle_eV": [0.77, 0.56], "depth_of_the_deepest_atom_whose_bonding_differs_from_the_bulks_angstrom": 4.2, "k_mesh": [4, 4, 1], "largest_force_eV_per_angstrom": 0.099, "relaxation_settled": true, "thickest_mixed_layer_angstrom": 0.0, "contact_atoms": 128, "contact_atoms_over_3.6_angstrom_from_the_semiconductors": 89, "structure_from_the_learned_potential": {"lattice_angstrom": [[3.921, 7.841, 0.0], [-7.841, 3.921, 0.0], [5.234, 0.944, 40.927]], "species": ["Mo", "Mo", "Mo", "Mo", "Mo", "Mo", "Mo", "Mo", "B", "B", "B", "B", "B", "B", "B", "B", "B", "B", "B", "B", "B", "B", "B", "B", "Mo", "Mo", "Mo", "Mo", "Mo", "Mo", "Mo", "Mo", "Si", "Si", "Si", "Si", "Ge", "Ge", "Ge", "Si", "Si", "Si", "Ge", "Ge", "Ge", "Ge", "Ge", "Si", "Si", "Si", "Si", "Si", "Ge", "Ge", "Ge", "Ge", "Ge", "Si", "Si", "Si", "Si", "Si", "Ge", "Ge", "Ge", "Ge", "Ge", "Si", "Si", "Si", "Si", "Si", "Ge", "Ge", "Ge", "Ge", "Ge", "Si", "Si", "Si", "Si", "Si", "Ge", "Ge", "Ge", "Ge", "Ge", "Si", "Si", "Si", "Si", "Si", "Ge", "Ge", "Ge", "Ge", "Ge", "Si", "Si", "Si", "Si", "Si", "Ge", "Ge", "Ge", "Ge", "Ge", "Si", "Si", "Si", "Si", "Si", "Ge", "Ge", "Ge", "Ge", "Ge", "Si", "Si", "Si", "Mo", "Mo", "Mo", "Mo", "Mo", "Mo", "Mo", "Mo", "B", "B", "B", "B", "B", "B", "B", "B", "B", "B", "B", "B", "B", "B", "B", "B", "Mo", "Mo", "Mo", "Mo", "Mo", "Mo", "Mo", "Mo", "Mo", "Mo", "Mo", "Mo", "Mo", "Mo", "Mo", "Mo", "B", "B", "B", "B", "B", "B", "B", "B", "B", "B", "B", "B", "B", "B", "B", "B", "Mo", "Mo", "Mo", "Mo", "Mo", "Mo", "Mo", "Mo", "Mo", "Mo", "Mo", "Mo", "Mo", "Mo", "Mo", "Mo", "B", "B", "B", "B", "B", "B", "B", "B", "B", "B", "B", "B", "B", "B", "B", "B", "Mo", "Mo", "Mo", "Mo", "Mo", "Mo", "Mo", "Mo"], "cartesian_positions_angstrom": [[-1.176, 6.229, -14.044], [-3.143, 2.318, -14.051], [-4.124, 5.252, -14.043], [1.782, 7.205, -14.032], [-2.177, 9.192, -14.039], [-5.102, 8.193, -14.027], [-0.191, 3.306, -14.04], [-7.059, 4.266, -14.026], [-1.16, 1.343, -13.35], [-0.197, 8.189, -13.326], [-6.088, 6.23, -13.327], [-3.15, 7.205, -13.315], [-5.121, 3.28, -13.321], [-2.155, 4.287, -13.322], [0.786, 5.265, -13.298], [-4.114, 10.149, -13.29], [-1.66, 2.828, -12.375], [-5.602, 4.752, -12.353], [-0.704, 9.646, -12.349], [0.305, 6.73, -12.328], [1.264, 3.793, -12.343], [-3.634, 8.673, -12.33], [-2.656, 5.735, -12.331], [3.246, 7.702, -12.332], [1.321, 8.735, -11.628], [-1.656, 7.667, -11.612], [-3.651, 3.773, -11.606], [-4.642, 6.686, -11.558], [-0.686, 4.768, -11.552], [0.291, 1.837, -11.532], [2.252, 5.758, -11.493], [-2.649, 10.642, -11.486], [-1.673, 2.887, -10.142], [1.304, 3.739, -10.101], [3.169, 7.763, -10.129], [-5.64, 4.792, -10.1], [-0.419, 9.528, -10.004], [-3.708, 8.566, -10.002], [-2.859, 5.399, -9.788], [-0.87, 6.701, -9.424], [1.451, 6.271, -9.042], [-2.265, 9.976, -8.668], [1.819, 4.182, -7.716], [-5.88, 4.253, -7.636], [1.997, 8.255, -7.523], [-1.955, 3.032, -7.699], [-1.879, 7.878, -7.488], [0.063, 7.87, -6.145], [-3.875, 3.874, -6.346], [-3.981, 7.816, -6.31], [0.024, 0.048, -6.218], [-0.087, 3.865, -6.316], [-3.921, 1.96, -4.852], [-3.921, 5.881, -4.852], [-3.921, 9.802, -4.852], [0.0, 1.96, -4.852], [0.0, 5.881, -4.852], [1.96, 5.881, -3.465], [-1.96, 1.96, -3.465], [-1.96, 5.881, -3.465], [-1.96, 9.802, -3.465], [-5.881, 5.881, -3.465], [1.96, 7.841, -2.079], [-1.96, 3.921, -2.079], [-1.96, 7.841, -2.079], [-5.881, 3.921, -2.079], [1.96, 3.921, -2.079], [-3.921, 7.841, -0.693], [0.0, 0.0, -0.693], [0.0, 3.921, -0.693], [0.0, 7.841, -0.693], [-3.921, 3.921, -0.693], [-3.921, 9.802, 0.693], [0.0, 1.96, 0.693], [0.0, 5.881, 0.693], [-3.921, 1.96, 0.693], [-3.921, 5.881, 0.693], [-1.96, 5.881, 2.079], [-1.96, 9.802, 2.079], [-5.881, 5.881, 2.079], [1.96, 5.881, 2.079], [-1.96, 1.96, 2.079], [-1.96, 7.841, 3.465], [-5.881, 3.921, 3.465], [1.96, 3.921, 3.465], [1.96, 7.841, 3.465], [-1.96, 3.921, 3.465], [0.0, 3.921, 4.852], [0.0, 7.841, 4.852], [-3.921, 3.921, 4.852], [-3.921, 7.841, 4.852], [0.0, 0.0, 4.852], [0.005, 5.863, 6.302], [-3.991, 1.968, 6.198], [-3.885, 5.88, 6.254], [-3.994, 9.794, 6.232], [0.094, 1.967, 6.238], [-1.965, 1.967, 7.443], [-2.056, 9.847, 7.597], [-1.968, 5.847, 7.707], [1.965, 5.847, 7.747], [-5.78, 5.879, 7.727], [2.024, 7.942, 8.913], [-1.937, 7.896, 8.969], [-2.045, 3.791, 8.975], [-5.92, 3.888, 9.122], [-5.797, 7.816, 9.232], [0.076, 8.467, 10.128], [-0.105, 3.22, 10.238], [-3.983, 2.995, 10.297], [-0.063, 0.824, 10.304], [-3.68, 7.928, 10.587], [-3.38, 9.614, 12.372], [-2.484, 6.725, 12.4], [-5.273, 5.694, 12.404], [0.511, 7.725, 12.416], [-1.13, 3.697, 12.422], [-4.224, 2.841, 12.646], [-0.324, 0.773, 12.651], [1.587, 4.669, 12.698], [2.572, 6.697, 14.046], [-0.356, 5.718, 14.052], [-2.291, 1.801, 14.064], [-3.266, 4.745, 14.086], [-1.351, 8.686, 14.086], [-6.236, 3.734, 14.091], [-4.304, 7.681, 14.163], [0.634, 2.742, 14.163], [-5.246, 5.693, 14.86], [0.614, 7.685, 14.858], [-2.318, 6.707, 14.867], [1.584, 4.737, 14.872], [-3.313, 9.632, 14.878], [-4.265, 2.776, 14.876], [-1.326, 3.752, 14.886], [-0.356, 0.794, 14.885], [-0.854, 7.195, 15.818], [2.084, 8.163, 15.828], [-3.783, 6.196, 15.842], [-2.795, 3.262, 15.841], [-1.831, 10.124, 15.847], [-4.781, 9.156, 15.859], [0.126, 4.246, 15.859], [-6.716, 5.2, 15.863], [1.1, 6.211, 16.545], [-1.819, 5.234, 16.559], [-4.755, 4.241, 16.558], [0.135, 9.148, 16.558], [-3.801, 11.1, 16.561], [-2.808, 8.168, 16.574], [-0.852, 2.272, 16.576], [-5.748, 7.179, 16.583], [0.132, 4.242, 18.377], [-6.726, 5.219, 18.378], [-3.787, 6.202, 18.377], [-2.805, 3.263, 18.377], [2.09, 8.16, 18.377], [-4.77, 9.142, 18.377], [-1.826, 10.124, 18.376], [-0.846, 7.184, 18.376], [-1.827, 5.222, 19.085], [-0.848, 2.278, 19.086], [-5.749, 7.18, 19.089], [-4.767, 4.24, 19.084], [0.132, 9.143, 19.083], [1.111, 6.2, 19.083], [-3.79, 11.1, 19.084], [-2.808, 8.162, 19.086], [-1.337, 3.749, 20.118], [-0.358, 0.807, 20.118], [-5.257, 5.709, 20.119], [-4.277, 2.77, 20.116], [0.622, 7.67, 20.117], [1.602, 4.729, 20.118], [-3.298, 9.63, 20.117], [-2.317, 6.69, 20.117], [-0.356, 5.71, 20.825], [0.624, 2.768, 20.825], [-4.276, 7.67, 20.825], [-3.295, 4.729, 20.825], [-2.316, 1.788, 20.824], [2.584, 6.69, 20.825], [-6.236, 3.748, 20.825], [-1.335, 8.651, 20.824], [-2.316, 6.69, 22.629], [-1.337, 3.749, 22.629], [1.604, 4.73, 22.629], [-5.257, 5.709, 22.63], [-4.276, 2.769, 22.63], [0.624, 7.67, 22.63], [-0.356, 0.809, 22.631], [-3.296, 9.631, 22.63], [-3.297, 4.728, 23.34], [-2.317, 1.786, 23.34], [0.623, 2.766, 23.34], [-6.238, 3.748, 23.34], [-1.337, 8.649, 23.34], [-0.358, 5.708, 23.338], [2.583, 6.689, 23.339], [-4.278, 7.669, 23.338], [-1.828, 5.219, 24.372], [-0.847, 2.277, 24.372], [-5.748, 7.178, 24.367], [-4.768, 4.239, 24.372], [0.133, 9.139, 24.374], [1.113, 6.2, 24.369], [-3.788, 11.1, 24.369], [-2.807, 8.159, 24.371], [-3.786, 6.201, 25.076], [-2.806, 3.258, 25.076], [0.133, 4.239, 25.074], [-6.727, 5.219, 25.08], [-1.825, 10.123, 25.077], [-0.845, 7.18, 25.077], [2.093, 8.16, 25.08], [-4.767, 9.142, 25.075]]}, "structure_relaxed_in_r2scan": {"lattice_angstrom": [[3.921, 7.841, 0.0], [-7.841, 3.921, 0.0], [5.237, 0.887, 40.975]], "species": ["Mo", "Mo", "Mo", "Mo", "Mo", "Mo", "Mo", "Mo", "B", "B", "B", "B", "B", "B", "B", "B", "B", "B", "B", "B", "B", "B", "B", "B", "Mo", "Mo", "Mo", "Mo", "Mo", "Mo", "Mo", "Mo", "Si", "Si", "Si", "Si", "Ge", "Ge", "Ge", "Si", "Si", "Si", "Ge", "Ge", "Ge", "Ge", "Ge", "Si", "Si", "Si", "Si", "Si", "Ge", "Ge", "Ge", "Ge", "Ge", "Si", "Si", "Si", "Si", "Si", "Ge", "Ge", "Ge", "Ge", "Ge", "Si", "Si", "Si", "Si", "Si", "Ge", "Ge", "Ge", "Ge", "Ge", "Si", "Si", "Si", "Si", "Si", "Ge", "Ge", "Ge", "Ge", "Ge", "Si", "Si", "Si", "Si", "Si", "Ge", "Ge", "Ge", "Ge", "Ge", "Si", "Si", "Si", "Si", "Si", "Ge", "Ge", "Ge", "Ge", "Ge", "Si", "Si", "Si", "Si", "Si", "Ge", "Ge", "Ge", "Ge", "Ge", "Si", "Si", "Si", "Mo", "Mo", "Mo", "Mo", "Mo", "Mo", "Mo", "Mo", "B", "B", "B", "B", "B", "B", "B", "B", "B", "B", "B", "B", "B", "B", "B", "B", "Mo", "Mo", "Mo", "Mo", "Mo", "Mo", "Mo", "Mo", "Mo", "Mo", "Mo", "Mo", "Mo", "Mo", "Mo", "Mo", "B", "B", "B", "B", "B", "B", "B", "B", "B", "B", "B", "B", "B", "B", "B", "B", "Mo", "Mo", "Mo", "Mo", "Mo", "Mo", "Mo", "Mo", "Mo", "Mo", "Mo", "Mo", "Mo", "Mo", "Mo", "Mo", "B", "B", "B", "B", "B", "B", "B", "B", "B", "B", "B", "B", "B", "B", "B", "B", "Mo", "Mo", "Mo", "Mo", "Mo", "Mo", "Mo", "Mo"], "cartesian_positions_angstrom": [[-1.156, 6.301, -14.072], [-3.137, 2.408, -14.087], [-4.108, 5.314, -14.09], [1.793, 7.267, -14.071], [-2.161, 9.273, -14.079], [-5.098, 8.279, -14.071], [-0.178, 3.373, -14.08], [-7.048, 4.33, -14.08], [-1.152, 1.412, -13.4], [-0.181, 8.267, -13.361], [-6.072, 6.308, -13.386], [-3.128, 7.289, -13.365], [-5.114, 3.358, -13.33], [-2.143, 4.362, -13.332], [0.796, 5.339, -13.308], [-4.099, 10.225, -13.299], [-1.646, 2.896, -12.395], [-5.586, 4.821, -12.382], [-0.691, 9.74, -12.361], [0.315, 6.794, -12.329], [1.268, 3.866, -12.362], [-3.619, 8.754, -12.348], [-2.643, 5.822, -12.354], [3.26, 7.771, -12.362], [1.33, 8.786, -11.676], [-1.636, 7.754, -11.661], [-3.635, 3.887, -11.605], [-4.624, 6.767, -11.656], [-0.701, 4.846, -11.563], [0.314, 1.906, -11.598], [2.242, 5.848, -11.509], [-2.649, 10.733, -11.487], [-1.552, 2.756, -10.163], [1.312, 3.697, -10.092], [3.124, 7.842, -10.097], [-5.548, 4.918, -10.095], [-0.36, 9.579, -10.037], [-3.711, 8.525, -10.019], [-2.651, 4.814, -9.375], [-1.03, 6.674, -9.449], [1.307, 6.196, -9.1], [-2.215, 9.975, -8.718], [1.812, 4.173, -7.718], [-5.849, 4.22, -7.652], [2.036, 8.222, -7.603], [-1.952, 3.079, -7.566], [-1.896, 7.885, -7.506], [0.068, 7.869, -6.178], [-3.902, 3.872, -6.273], [-3.983, 7.825, -6.307], [0.044, 0.056, -6.234], [-0.051, 3.882, -6.273], [-3.921, 1.96, -4.852], [-3.921, 5.881, -4.852], [-3.921, 9.802, -4.852], [0.0, 1.96, -4.852], [0.0, 5.881, -4.852], [1.96, 5.881, -3.465], [-1.96, 1.96, -3.465], [-1.96, 5.881, -3.465], [-1.96, 9.802, -3.465], [-5.881, 5.881, -3.465], [1.96, 7.841, -2.079], [-1.96, 3.921, -2.079], [-1.96, 7.841, -2.079], [-5.881, 3.921, -2.079], [1.96, 3.921, -2.079], [-3.921, 7.841, -0.693], [0.0, 0.0, -0.693], [0.0, 3.921, -0.693], [0.0, 7.841, -0.693], [-3.921, 3.921, -0.693], [-3.921, 9.802, 0.693], [0.0, 1.96, 0.693], [0.0, 5.881, 0.693], [-3.921, 1.96, 0.693], [-3.921, 5.881, 0.693], [-1.96, 5.881, 2.079], [-1.96, 9.802, 2.079], [-5.881, 5.881, 2.079], [1.96, 5.881, 2.079], [-1.96, 1.96, 2.079], [-1.96, 7.841, 3.465], [-5.881, 3.921, 3.465], [1.96, 3.921, 3.465], [1.96, 7.841, 3.465], [-1.96, 3.921, 3.465], [0.0, 3.921, 4.852], [0.0, 7.841, 4.852], [-3.921, 3.921, 4.852], [-3.921, 7.841, 4.852], [0.0, 0.0, 4.852], [-0.003, 5.872, 6.291], [-3.99, 1.966, 6.204], [-3.88, 5.876, 6.229], [-3.978, 9.796, 6.219], [0.065, 1.962, 6.228], [-1.975, 1.957, 7.456], [-2.054, 9.825, 7.597], [-1.978, 5.849, 7.691], [1.967, 5.867, 7.696], [-5.788, 5.854, 7.646], [2.016, 7.934, 8.932], [-1.999, 7.875, 8.991], [-2.029, 3.792, 8.977], [-5.903, 3.896, 9.091], [-5.813, 7.801, 9.084], [0.045, 8.442, 10.144], [-0.037, 3.25, 10.184], [-3.977, 2.996, 10.276], [-0.028, 0.849, 10.269], [-3.837, 7.883, 10.527], [-3.474, 9.558, 12.357], [-2.541, 6.697, 12.392], [-5.235, 5.696, 12.359], [0.512, 7.729, 12.439], [-0.991, 3.758, 12.404], [-4.237, 2.912, 12.629], [-0.267, 0.781, 12.631], [1.639, 4.647, 12.623], [2.614, 6.712, 14.077], [-0.325, 5.723, 14.094], [-2.263, 1.833, 14.05], [-3.269, 4.769, 14.144], [-1.376, 8.679, 14.083], [-6.201, 3.758, 14.142], [-4.27, 7.692, 14.23], [0.664, 2.751, 14.199], [-5.227, 5.712, 14.898], [0.639, 7.704, 14.862], [-2.293, 6.72, 14.886], [1.615, 4.749, 14.88], [-3.286, 9.656, 14.894], [-4.247, 2.786, 14.881], [-1.316, 3.772, 14.892], [-0.333, 0.816, 14.892], [-0.828, 7.214, 15.838], [2.102, 8.187, 15.841], [-3.761, 6.21, 15.894], [-2.775, 3.272, 15.859], [-1.808, 10.133, 15.866], [-4.758, 9.174, 15.88], [0.151, 4.259, 15.873], [-6.698, 5.217, 15.901], [1.125, 6.231, 16.576], [-1.795, 5.246, 16.592], [-4.74, 4.247, 16.607], [0.158, 9.161, 16.581], [-3.785, 11.114, 16.6], [-2.78, 8.187, 16.613], [-0.839, 2.29, 16.602], [-5.732, 7.195, 16.622], [0.152, 4.254, 18.39], [-6.707, 5.233, 18.396], [-3.77, 6.214, 18.399], [-2.786, 3.276, 18.391], [2.11, 8.178, 18.387], [-4.75, 9.153, 18.395], [-1.811, 10.137, 18.394], [-0.831, 7.201, 18.389], [-1.808, 5.237, 19.1], [-0.83, 2.294, 19.103], [-5.732, 7.193, 19.111], [-4.749, 4.253, 19.105], [0.151, 9.159, 19.099], [1.131, 6.218, 19.098], [-3.771, 11.115, 19.102], [-2.789, 8.177, 19.107], [-1.318, 3.764, 20.13], [-0.342, 0.823, 20.13], [-5.238, 5.724, 20.137], [-4.259, 2.782, 20.132], [0.64, 7.686, 20.126], [1.621, 4.747, 20.129], [-3.28, 9.647, 20.132], [-2.296, 6.706, 20.128], [-0.339, 5.725, 20.848], [0.639, 2.783, 20.851], [-4.26, 7.687, 20.854], [-3.277, 4.741, 20.851], [-2.302, 1.806, 20.847], [2.601, 6.708, 20.85], [-6.222, 3.764, 20.852], [-1.319, 8.666, 20.85], [-2.3, 6.703, 22.64], [-1.319, 3.762, 22.645], [1.622, 4.74, 22.642], [-5.24, 5.723, 22.642], [-4.26, 2.78, 22.649], [0.64, 7.687, 22.642], [-0.339, 0.824, 22.643], [-3.277, 9.643, 22.645], [-3.279, 4.743, 23.366], [-2.301, 1.802, 23.363], [0.642, 2.782, 23.359], [-6.219, 3.762, 23.366], [-1.32, 8.662, 23.365], [-0.34, 5.723, 23.36], [2.601, 6.705, 23.359], [-4.259, 7.683, 23.36], [-1.812, 5.236, 24.389], [-0.83, 2.291, 24.391], [-5.73, 7.19, 24.39], [-4.751, 4.253, 24.392], [0.151, 9.152, 24.394], [1.132, 6.214, 24.386], [-3.769, 11.115, 24.392], [-2.789, 8.171, 24.39], [-3.774, 6.217, 25.102], [-2.789, 3.269, 25.109], [0.156, 4.249, 25.101], [-6.713, 5.231, 25.106], [-1.812, 10.134, 25.11], [-0.828, 7.194, 25.101], [2.115, 8.169, 25.105], [-4.752, 9.156, 25.104]]}}], "run_times": ["structure search with the learned potential PET-MAD, 2 runs (202 to 216 atoms): 1,168 to 1,376 s each on 16 vCPUs (AMD EPYC).", "r²SCAN relaxation in our DFT code (216 atoms): 680 s on 16 vCPUs (Intel Xeon).", "r²SCAN single point in our DFT code (216 atoms): 420 s on 60 vCPUs (AMD EPYC)."]}